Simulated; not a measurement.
{"formula": "Nb2CS2", "space_group": "R-3m", "property": "phonon spectrum", "method": {"name": "harmonic phonons by finite displacements in r²SCAN+rVV10", "program": "The DFT code for the forces and phonopy 4.13 for the interpolation, with our own scripts for the force constants and sums", "known_error": "In our tests on crystals that r²SCAN makes metals without moments, the entropy at 298 K was typically 2% from the measured one and at worst 13% too low (13 crystals), the highest optical frequency at Γ, without any longitudinal shift, typically 4% and at worst 14% (14), and the zone's boundary wasn't tested."}, "notes": ["The force constants are from frozen waves at 8 distinct wavevectors, on a superlattice that is at least 13 Å across. The softest waves were calculated again with more k-points.", "The electrons are smeared by 0.15 eV, which weakens any anomaly that comes from the Fermi surface.", "The sums over the modes are given whether or not the crystal survives to each temperature, and leave out anharmonicity, thermal expansion and the electrons' part.", "The k-points can move a metal's low modes far: in our tests a denser mesh raised one by half in one metal, and made a large imaginary one real in another.", "An instability that the Fermi surface causes between the calculated wavevectors could be missed, as could a weak one to a uniform strain.", "The Debye temperature is that of a Debye spectrum with the same mean frequency, and can lie far from the usual one, which rests on the sound waves.", "The dispersion's lines are in the reciprocal axes of the conventional cell, and run from Γ up to the wave that doubles the primitive cell. A point with * is interpolated, which is least sure for the lowest branches, and can make a real mode imaginary.", "Wavevectors q are in the reciprocal axes of the conventional cell."], "structure": {"cell": {"a": 3.283, "c": 25.682}, "sites": [["Nb", "6c", 0, 0, 0.3797], ["C", "3a", 0, 0, 0], ["S", "6c", 0, 0, 0.2241]], "relaxed_in": "r²SCAN+rVV10", "starting_structure": "a calculated one from the Materials Project"}, "values": {"has_imaginary_modes": false, "highest_frequency_cm-1": 603, "optical_frequencies_at_gamma_cm-1": [142, 142, 226, 234, 234, 253, 253, 380, 408, 567, 567, 569], "frequencies_at_zone_boundary_cm-1": {"q = (0, 0, 3/2)": [24, 24, 43, 140, 140, 219, 231, 231, 256, 256, 389, 398, 567, 567, 568], "q = (1/2, 0, 1/2)": [119, 129, 185, 186, 191, 205, 263, 278, 325, 325, 344, 359, 560, 582, 597], "q = (0, 1/2, 1)": [125, 128, 181, 189, 193, 206, 260, 280, 322, 328, 350, 352, 561, 585, 597]}, "dispersion_cm-1": {"(ζ, 0, 0)": {"ζ = 0": [0, 0, 0, 142, 142, 226, 234, 234, 253, 253, 380, 408, 567, 567, 569], "ζ = 3/8*": [132, 138, 172, 182, 204, 206, 262, 276, 314, 317, 353, 359, 558, 591, 597], "ζ = 3/4": [102, 112, 159, 163, 195, 213, 252, 275, 289, 295, 366, 376, 556, 592, 596], "ζ = 9/8*": [44, 55, 100, 146, 163, 214, 238, 251, 264, 274, 382, 392, 563, 577, 582], "ζ = 3/2": [125, 128, 181, 189, 193, 206, 260, 280, 322, 328, 350, 352, 561, 585, 597]}, "(ζ, ζ, 0)": {"ζ = 0": [0, 0, 0, 142, 142, 226, 234, 234, 253, 253, 380, 408, 567, 567, 569], "ζ = 1/6*": [115, 125, 157, 185, 203, 212, 262, 271, 298, 299, 362, 366, 554, 582, 603], "ζ = 1/4": [131, 157, 164, 164, 199, 208, 280, 284, 311, 312, 343, 346, 555, 564, 586], "ζ = 1/3*": [134, 149, 150, 162, 186, 190, 298, 298, 306, 308, 336, 336, 556, 559, 560], "ζ = 1/2": [125, 128, 181, 189, 193, 206, 260, 280, 322, 328, 350, 352, 561, 585, 597]}, "(0, 0, ζ)": {"ζ = 0": [0, 0, 0, 142, 142, 226, 234, 234, 253, 253, 380, 408, 567, 567, 569], "ζ = 3/8*": [9, 9, 16, 142, 142, 225, 234, 234, 254, 254, 381, 407, 567, 567, 569], "ζ = 3/4*": [17, 17, 30, 141, 141, 223, 233, 233, 255, 255, 384, 404, 567, 567, 568], "ζ = 9/8*": [22, 22, 39, 141, 141, 220, 232, 232, 255, 255, 387, 400, 567, 567, 568], "ζ = 3/2": [24, 24, 43, 140, 140, 219, 231, 231, 256, 256, 389, 398, 567, 567, 568]}}, "density_of_states": {"bin_width_cm-1": 40, "percent_of_modes": [1, 2, 3, 13, 14, 9, 12, 12, 10, 5, 0, 0, 0, 6, 13, 1]}, "mean_frequency_cm-1": 304, "mean_frequency_by_element_cm-1": {"Nb": 188, "C": 563, "S": 289}, "debye_temperature_of_the_mean_frequency_K": 582, "widest_gap_cm-1": 146, "branch_groups": [{"branches": 12, "range_cm-1": [0, 408], "kinetic_energy_percent": {"S": 50, "Nb": 49}}, {"branches": 3, "range_cm-1": [554, 603], "kinetic_energy_percent": {"C": 97}}], "zero_point_energy_meV_per_atom": 56.5, "vibrational_free_energy_meV_per_atom": {"50 K": 56, "100 K": 55, "200 K": 45, "298 K": 27, "600 K": -67, "1000 K": -248}, "vibrational_entropy_J_per_K_mol_atoms": {"50 K": 1.0, "100 K": 4.8, "200 K": 13.9, "298 K": 21.4, "600 K": 37.0, "1000 K": 49.3}, "isochoric_heat_capacity_J_per_K_mol_atoms": {"50 K": 2.6, "100 K": 9.0, "200 K": 17.0, "298 K": 20.5, "600 K": 23.6, "1000 K": 24.5}, "isochoric_specific_heat_at_298_K_J_per_g_K": 0.391, "mean_on_site_force_constant_N_per_m": {"Nb": 229, "C": 228, "S": 167}, "rms_displacement_along_one_axis_at_298_K_Å": {"Nb": 0.069, "C": 0.072, "S": 0.074}, "rms_displacement_along_one_axis_at_0_K_Å": {"Nb": 0.034, "C": 0.052, "S": 0.045}, "rms_displacement_by_axis_at_298_K_Å": {"Nb": {"c": 0.073, "perpendicular to c": 0.066}, "C": {"c": 0.08, "perpendicular to c": 0.068}, "S": {"c": 0.075, "perpendicular to c": 0.073}}}, "ground_state": {"method": "r²SCAN+rVV10", "program": "dft", "energy_above_hull_meV_per_atom": 36, "magnetic_order": "none"}, "notes_on_the_results": {"notes": ["The zone's boundary is listed only where a wave doubles the cell. The softest mode there has 72% of its kinetic energy on Nb and 24% on S, and moves the atoms mostly perpendicular to c."]}, "run_times": {"this_property": ["r²SCAN+rVV10 single point (5 atoms, 1,536 k-points): 15 s on 4 vCPUs (AMD EPYC).", "r²SCAN+rVV10 single point, 43 runs: from 14 s (5 atoms, 1,536 k-points) to 78 s (10 atoms, 1,728 k-points) on 16 vCPUs, summing to 31 min.", "phonopy, phonon spectrum and thermal properties from given force constants (5 atoms): 2 s on 4 vCPUs (AMD EPYC).", "phonopy, phonon density of states from given force constants (5 atoms): 1 s on 4 vCPUs (AMD EPYC).", "phonopy, phonon dispersion from given force constants (5 atoms): 1 s on 4 vCPUs (AMD EPYC).", "Together these used 8.3 vCPU-hours."]}}